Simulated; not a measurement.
{"formula": "Ag2Ta4O11", "space_group": "R-3c", "property": "point defect", "of": {"defect": "interstitial Ag"}, "method": {"name": "r²SCAN supercell at one k-point, searched from several starting structures in PBEsol, relaxed in VASP, given its energies by single points in our DFT code, corrected for its size, and set against HSE06's band edges", "program": "VASP 6.6.1 for the supercells' structures, with our DFT code for their energies, our DFT code for the band edges and the permittivity, and pydefect 0.10.1 for the correction", "known_error": "This sort of defect wasn't checked systematically, but donors' levels deeper than 0.1 eV were 0.4 eV from measured ones on average, and anion vacancies' 0.6 eV; formation energies were 0.5 eV off for Schottky and Frenkel pairs, nearly all in halides, and a like calculation of neutral oxygen vacancies was 0.8 eV off. All those tests but the oxygen vacancies' had VASP's energies for the supercells, and not our DFT code's. The cells weren't relaxed again in our DFT code, which would usually change the energies only slightly."}, "notes": ["Charges from +3 to −1 were calculated, in a supercell of 102 atoms whose images lie 10.8 Å apart. There, at one mean-value k-point, away from Γ, VASP relaxed twelve defect structures with PBEsol, and then, with r²SCAN, the best at each charge that the defect held. A relaxation stops, often at its first step in the second functional, once it is predicted to gain under 4 meV more in the first or 8 meV in the second, and that gain is counted. One that runs out of steps may have up to 50 meV left. The size correction (after Kumagai and Oba) uses a static permittivity of 59 to 107 by axis.", "Where Ag has a partly filled d or f shell, its levels are less sure, since r²SCAN misplaces such a shell.", "Each charge's spin was chosen at a k-point that splits degenerate levels, and in PBEsol unless another came close there, so a higher one may be the true one. Only its likeliest places were calculated, so a lower one may have been missed. Only the nearest neighbours are listed, so longer bonds may be left out. In such a compound of Ta, HSE06's gap may be too wide as well as too narrow, and the levels' depths err with it. The edges' error also passes into the formation energies of charged states, and of those with a shallow or localised carrier.", "The remaining notes are on the crystal's structure and ground state.", "r²SCAN puts Cu's and Ag's filled d levels too high, so such a compound's gap is typically 0.8 to 1.5 eV too narrow, and can close."], "caution": "Some of these results are doubtful; see the notes after them.", "values": {"host_band_gap_eV": 4.13, "stable_charges": null, "transition_levels": [{"charges": "+2/+1", "above_valence_band_eV": null, "below_conduction_band_eV": null}, {"charges": "+1/-1", "above_valence_band_eV": 3.82, "below_conduction_band_eV": 0.31}], "formation_energy_with_fermi_level_at_valence_band_top_eV": {"+2": null, "+1": -0.65, "-1": 6.99}, "formation_energy_with_fermi_level_in_mid_gap_eV": 1.42, "growth_for_these_energies": {"chemical_potentials_from_elements_at_0_K_eV": {"Ag": 0.0}, "in_equilibrium_with": ["elemental Ag", "solid Ta₂O₅ (structure by analogy)"]}, "unpaired_electrons": {"+2": 1, "+1": 0, "-1": 0}}, "structure": {"cell": {"a": 6.213, "c": 36.957}, "sites": [["Ag", "12c", 0, 0, 0.1707], ["Ta", "6b", 0, 0, 0], ["Ta", "18e", 0.3635, 0, 0.25], ["O", "12c", 0, 0, 0.0932], ["O", "18e", 0.752, 0, 0.25], ["O", "36f", 0.0347, 0.2768, 0.531]], "relaxed_in": "r²SCAN", "starting_structure": "a calculated one from the Materials Project"}, "ground_state": {"method": "r²SCAN", "program": "our DFT code", "energy_above_hull_meV_per_atom": 0, "magnetic_order": "none"}, "notes_on_the_results": {"notes": ["Aligned by the mean electrostatic potential, HSE06's valence-band top lies 0.83 eV below r²SCAN's, and its conduction-band bottom 0.47 eV above r²SCAN's, whose gap is 2.83 eV with the supercell's settings. These values leave out spin–orbit coupling, which narrows the ground state's gap by 0.04 eV. Unless it is said below, a deep level stays put while those edges move, so its depth changes by that edge's shift.", "The formation energies and levels are from single points in our DFT code with r²SCAN, at the same k-point, on the structures that VASP relaxed: the perfect cell's and the defect's at charges of +3, +2, +1 and −1. The elements' energies are our DFT code's too, as the chemical potentials are. The structures, the spins, the orbitals that decide which states count and the relaxation that follows a capture are VASP's. So are r²SCAN's own gap and band edges above.", "The level (+1/−1) takes more than one electron at once (negative U), and there the charge 0 lies 0.31 eV higher by a hydrogen-like estimate.", "At a charge of +1, it has 2 O at 2.08 Å, and one Ag atom has moved 1.4 Å away from it. At a charge of +2, with one unpaired electron and 51% of the atoms' spin on three Ag and one O, it has 2 O at 2.04 Å, and one Ag atom has moved 1.4 Å away from it. At a charge of −1, it has 5 O at 2.30 to 2.71 Å and 2 Ag at 2.54 to 2.63 Å, and 2 Ag atoms have moved 0.7 to 0.9 Å away from it.", "By these energies the crystal can't form from O₂ at 1000 K and 1 bar (−1.10 eV for O), so the growth that needs the least of that gas is taken, whether or not it is the best.", "The following capture's numbers are only for information, and aren't settled, since the energy of one of its two charges isn't. At a charge of +2 the defect can capture an electron from the conduction-band bottom, which frees 3.15 eV. The atoms then move, by 1.6 amu^½ Å in mass-weighted distance, and give 0.45 eV to phonons, so the emission peaks at 2.70 eV. Of that relaxation, 0.27 eV is the correction for the cell's size, mostly for the ions' polarisation beyond it. The motion and its forces are only those within the cell. By the forces that set off that motion, the phonons' mean energy is 60 meV. That makes the band 0.39 eV wide at half its height in the cold, and 0.43 eV at 300 K. The classical barrier to capture and the Huang–Rhys factor are too sensitive to the small forces that were left on the initial structure to be given. Any error in HSE06's gap passes into these energies. Stiff modes rule the phonons' mean energy, so a Huang–Rhys factor made from it would be a lower bound. This isn't the light of a transition within Ag's own d or f shells, which wasn't calculated. In our tests in GaN, this method's emission peaks were 0.15 to 0.9 eV too low.", "This method gives each carrier all of its band edge's move from r²SCAN to HSE06, or none of it, though a carrier may really take a part. Carriers that several atoms near the defect share are given none, which may leave the calculated state too low at a charge of +2. Carriers in a wide orbital are given all of it, which raises the calculated state by 1.7 eV at a charge of +3, and may be too much. So the energy at a charge of +3 or +2 turns on that, and isn't settled. That leaves the list of stable charges and the level (+2/+1) unsettled.", "These numbers aren't settled, and are only for information. The charges that came out stable are +2, +1 and −1. With the Fermi level at the valence-band top, the formation energy came out at −0.78 eV at a charge of +3 and −1.63 eV at +2. Counted from the valence-band top, the runs put the level (+2/+1) at 0.98 eV.", "With the Fermi level less than 0.65 eV above the valence-band top its energy is below zero, so it would form until it had pushed the Fermi level back."]}, "run_times": {"this_property": ["Our DFT code, r²SCAN single point (34 atoms, 32 k-points): 22 s on 4 vCPUs (Intel Xeon Platinum 8259CL).", "Our DFT code, HSE06 single point with band energies (34 atoms, 32 k-points, bands at 2 k-points): 96 s on 16 vCPUs (AMD EPYC).", "Our DFT code, r²SCAN single point with band energies (34 atoms, 50 k-points, bands at 4 k-points): 31 s on 4 vCPUs (Intel Xeon Platinum 8124M).", "Our DFT code, r²SCAN DFPT Γ-point phonons, permittivity and Born charges with their ground state (34 atoms, 49 k-points, further k-points of its own for the field's response): 2.8 min on 16 vCPUs (AMD EPYC).", "pydefect, finite-size charge corrections, 22 runs: 2 to 3 s each on 4 vCPUs, summing to 48 s.", "Our DFT code, r²SCAN single point, 5 runs (1 k-point): from 20 s (102 atoms) to 1.9 min (103 atoms, spin-polarised, charged cell) on 4 vCPUs (Intel Xeon), summing to 4.9 min.", "Its runs, timed or not, include those on the perfect crystal, and any on an element, but not those behind its hull of competing phases."]}}